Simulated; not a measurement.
{"formula": "ScMgCu2", "space_group": "P4/mmm", "property": "optical response and colour of a metal", "method": {"name": "r²SCAN", "program": "dft", "known_error": "In our tests on 21 metals, its reflectance near 633 nm missed the measured one by 4 percentage points in the median, but by 19 to 28 in copper, TiN and AuAl₂, and in an earlier test by 38 in VN."}, "notes": ["The spectrum is that of independent particles, without local fields or spin–orbit coupling. The free electrons' damping isn't calculated, but taken as 0.1 eV. The transitions between bands are smeared by 0.1 eV, and their lifetimes, which would smooth peaks and dips, are left out.", "A reflectance is a flat surface's at normal incidence, and the colour is that of its mirror reflection in daylight. They and ε are means over polarisations. The film is free-standing and has that mean ε, and the sunlight is AM1.5G. The sphere is far smaller than the wavelength, and a value for a range is a mean over photon energy. The dip is the lowest clear local minimum from 390 to 750 nm, and its place is only rough.", "r²SCAN puts the filled d bands of Cu too high, so any transitions from them begin too low, in a true metal by some tenths of an eV.", "The lowest plasmon is taken as the first energy at which ε₁ rises through zero with an ε₂ under 2, or under 5 if that zero is sharp. The strongest peak of energy loss can lie far higher. Over 8 eV ε₁ often grazes zero, so the plasmon can be many eV wide, and another zero could have counted. Its energy hasn't been tested against measurement."], "structure": {"cell": {"a": 3.189, "c": 6.387}, "sites": [["Sc", "1a", 0, 0, 0], ["Mg", "1b", 0, 0, 0.5], ["Cu", "2h", 0.5, 0.5, 0.2477]], "relaxed_in": "r²SCAN", "starting_structure": "a calculated one from the Open Quantum Materials Database"}, "values": {"unscreened_plasma_energy_of_free_electrons_eV": 6.02, "least_unscreened_plasma_energy_over_polarisations_eV": 5.86, "polarisation_of_plasmon_and_onset": "none, as they are those of the mean ε", "lowest_plasmon_eV": 12.68, "interband_onset_eV": null, "reflectance_percent": {"450 nm": 43, "550 nm": 60, "633 nm": 60, "650 nm": 59}, "permittivity_at_633_nm": {"ε1": -4.7, "ε2": 15}, "dip_in_reflectance": {"wavelength_nm": 420, "reflectance_percent": 39}, "interband_ε2": {"0.5 eV": 56, "0.75 eV": 34, "1 eV": 15, "1.25 eV": 14, "1.5 eV": 12, "2 eV": 15, "3 eV": 9.1, "5 eV": 7.8}, "plasmonic_quality_−ε1/ε2_at_633_nm": 0.3, "colour_CIELAB": {"L*": 81, "a*": -5, "b*": 15, "C*": 15}, "sunlight_absorbed_by_an_opaque_piece_percent": 35, "daylight_through_a_10_nm_film_percent": 32, "width_of_hyperbolic_range_eV": 0.0, "absorption_of_a_small_sphere_in_water_um2_per_um3": {"400 to 700 nm": 25, "700 to 1350 nm": 6.5}, "mean_interband_ε2_from_800_to_2500_nm": 25}, "ground_state": {"method": "r²SCAN", "program": "dft", "energy_above_hull_meV_per_atom": 42, "magnetic_order": "none"}, "notes_on_the_results": {"notes": ["The free electrons' plasma energy is 6.02 eV (5.9 across c and 6.3 along c). The mean ε₁ first rises through zero at 3.00 eV, but with an ε₂ of 9.2 that is too damped to count as a plasmon. The lowest zero that is sharp, or has little loss, is the plasmon at 12.68 eV.", "Up to 8 eV, the mean ε₂ of the transitions between bands has local peaks of 15 at 2.0 eV and 9.9 at 3.2 eV. It is already over 1 at 0.3 eV, the lowest energy that is looked at, so no onset is given. A clear window, in which it stays under 1 just above the plasmon, is looked for only where the plasmon lies under 5 eV.", "At 633 nm, by axis, ε is −1.8 + 19i across c and −10 + 9.1i along c. Depending on the polarisation, it reflects 54% across c and 70% along c, a contrast of 16 points.", "Between 0.5 and 5 eV, a small sphere of it in water absorbs with its most prominent peak at 2.64 eV, where its cross-section for each volume is 36 μm² per μm³ and ε is −1.8 + 5.0i for the polarisation that absorbs most. By 5 eV that cross-section has risen further, to 66. The sphere's plasmon needs ε₁ near −3.5 and a small ε₂.", "From 2.79 eV to 3.87 eV, ε₁ is negative for one polarisation and positive for another. But to count as hyperbolic it has to be larger in size than ε₂ in both, and no such range is 0.05 eV wide. Within that stretch it comes nearest at 3.60 eV, where ε is −2.3 + 8.6i across c and 2.1 + 9.2i along c.", "The remaining notes are on the crystal's structure and ground state.", "Another structure of this formula, one built by analogy with a form of ScCu₂Zn, in space group Fm-3m, lies 32 meV per atom below the crystal."]}, "run_times": {"this_property": ["r²SCAN single point with independent-particle optics (4 atoms, 968 k-points, 484-point k-mesh for the optics, 57 bands, k·p interpolation between the k-points): 71 s on 4 vCPUs (Intel Xeon)."]}}